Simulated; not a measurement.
{"formula": "PtTe", "space_group": "R-3m", "property": "plasma frequency and Fermi velocity", "method": {"name": "r²SCAN+rVV10", "program": "The DFT code and BoltzTraP2 26.3.1", "known_error": "In our tests on 28 metals, its plasma frequencies missed the measured ones by 13% in the median and were mostly too high, most of all in the magnets Fe and FeSn, at 1.7 and 2.6 times the measured."}, "notes": ["BoltzTraP2 interpolated the bands from 266 irreducible k-points. The sums over the Fermi surface are at 300 K, without spin–orbit coupling. The plasma frequency is Drude's, unscreened. All electrons are taken to have one mean free path λ, which isn't calculated. Correlations that make electrons heavier are left out."], "caution": "The crystal's structure or ground state is in some doubt; see the notes after the results.", "values": {"plasma_frequency_eV": 6.19, "rms_fermi_velocity_1e5_m_per_s": 8.7, "resistivity_times_mean_free_path_1e-16_ohm_m2": 11.5, "lowest_plasma_frequency_eV": 5.0, "highest_plasma_frequency_eV": 6.71, "resistivity_times_mean_free_path_along_best_axis_1e-16_ohm_m2": 9.95, "resistivity_times_mean_free_path_along_worst_axis_1e-16_ohm_m2": 16.9}, "structure": {"cell": {"a": 3.964, "c": 20.212}, "sites": [["Pt", "6c", 0, 0, 0.1301], ["Te", "6c", 0, 0, 0.4024]], "relaxed_in": "r²SCAN+rVV10", "starting_structure": "a measured one from the Crystallography Open Database"}, "ground_state": {"method": "r²SCAN+rVV10", "program": "dft", "energy_above_hull_meV_per_atom": 0, "magnetic_order": "none"}, "notes_on_the_results": {"notes": ["The plasma frequency is 6.71 eV in the ab plane and 5.00 along c, with a root mean square of 6.19.", "The resistivity times λ is 9.95 × 10⁻¹⁶ Ω m² in the ab plane and 16.9 along c, with a harmonic mean of 11.5.", "The remaining notes are on the crystal's structure and ground state.", "Learned potentials relaxed some other structures of this formula and put them higher, and DFT didn't calculate them, so one may still be lower."]}, "run_times": {"this_property": ["r²SCAN+rVV10 single point with band energies, 3 runs (4 atoms, 500 k-points): from 7 s (bands at 98 k-points) to 12 s (bands at 320 k-points) on 4 vCPUs (AMD EPYC), summing to 29 s.", "BoltzTraP2, band interpolation and Boltzmann transport, 2 runs (4 atoms, 4 bands): 10 s (266 irreducible k-points) and 12 s (98 irreducible k-points) on 4 vCPUs (AMD EPYC).", "Together these used 3.4 vCPU-minutes."]}}